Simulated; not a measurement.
{"fragment": "HCO", "formula": "CHO", "covered_by": "O*, 15 in the cell, or 13.5 a nm²", "face": "Mo(321)", "about": "Part of a network of reactions for the thermal atomic layer deposition of Mo on itself. The slab was cut from the crystal at rev-vdW-DF2's lattice (a = 3.149 Å), and is 8.2 Å thick, with its lowest 45% of atoms held. It has narrow (110) terraces, between close-packed steps. In rev-vdW-DF2's tests of this slab with Cl, CO and an adatom, a finer k-mesh than the energies' moved an energy of adsorption by up to 0.02 eV (0.9%), a wider cell (where the site was the same) by 0.010 eV (0.5%), and more held layers by 0.007 eV (0.4%), where the percentages are of those energies' mean size.", "method": "Plane-wave PAW DFT in our DFT code. rev-vdW-DF2 made the structures and vibrations, from starts that learned potentials proposed, and r²SCAN+rVV10, optB88-vdW and RPBE are single points on those structures. optB88-vdW is close kin to rev-vdW-DF2, so their agreement shows little. RPBE has no dispersion, so it binds large fragments too weakly, to the slab and to each other. A star marks what is adsorbed. Energies are electronic, with no zero-point energy unless they say so. PET-MAD ran with D3 dispersion. The slab is Mo66, with its lowest 30 atoms held, in a cell of 1.11 nm² by 25 Å, with a dipole correction. Its k-mesh is 2×2 shifted for structures and 3×3 for energies, which are extrapolated from a Gaussian smearing of 0.2 eV. Each energy had a search for lower electronic states. rev-vdW-DF2's also tested for a magnet, and the other methods have spin only where it found one. In a bond or a structure the slab's atoms are marked (s) and the layer's (l), and z is from the slab's highest atom under the layer alone. Atoms count as bonded within 1.22 times the sum of their covalent radii plus 0.1 Å, and hollows of different stacking aren't told apart. Wavenumbers are with the slab held still, so by the reduced mass the stretch of a bond to one of its atoms is too low, by up to about half where that atom is much the lighter. The layer is held still too, so the stretch of a heavy atom's bond to one of its light atoms can be several times too low. The layer's copies are spectators, and whatever the equation names is added to them. Every structure has that same count, which stay whole on the slab but are arranged anew, and its energy is taken against the layer alone, as its own search arranged it, which needn't be the lowest way. What is added can squeeze the spectators into the rest of a small cell, which can cost more than on a wide face at this coverage. Only a metal atom that is added, bare or in a complex, may bond to spectators, and not if one of its ligands is their like. Any other bond to one counts as another species, and so as another step. Whether such a layer would form, or last at a process's temperature, isn't tested here.", "the_layer_alone_in_rev-vdW-DF2": {"copies_by_their_bonds": {"O to 3 Mo": 7, "O to 4 Mo": 5, "O to 2 Mo": 3}}, "known_errors": ["Against 9 binding energies of H, O and small molecules on Ru, Rh and Ir, derived from measurements, the mean absolute error was 0.33 eV (29% of the mean size) in rev-vdW-DF2, 0.49 (43%) in r²SCAN+rVV10, 0.33 (29%) in optB88-vdW and 0.29 (25%) in RPBE. In rev-vdW-DF2, all of them were too strong. RPBE's error is mostly that of NH₃ and two alkanes, which it binds too weakly or not at all. In rev-vdW-DF2, 7 differences between them of over 0.2 eV (0.61 on average) were 25% off, and 100% had the right sign. So rev-vdW-DF2 missed our pass mark (0.2 eV and 25%, with differences under 50% off and 85% right in sign). Trends between faces are barely tested. No measured case had a halogen, a precursor or a large ligand, or was on Mo or a compound.", "That check is of clean faces. Among spectators only two values were checked, water's binding among O on Ru and CO's barrier to burning among O on Rh (with 0.44 of a layer, against the measured 0.5), and the mean absolute error was 0.18 eV (20% of the mean size) in rev-vdW-DF2, 0.33 (37%) in r²SCAN+rVV10, 0.18 (21%) in optB88-vdW and 0.27 (30%) in RPBE. These are too few for a pass.", "A lower arrangement may exist. A fragment that is no step's reactant has seldom had such a start.", "Of 161 random states and tops on covered faces, a search twice as long from another seed found one lower by over 0.1 eV for 29 (18%), by 1.12 eV at most, and only a higher one for 25. It found one for 1 of the 2 that had none.", "In 14 random cases with no spin in the narrower cells, VASP's r²SCAN+rVV10 gave the saddles' heights over their two ends within 0.008 eV of this program's on average (1.0% of their mean size), and 0.04 eV at worst."], "search": "The learned potential PET-MAD relaxed 68 starts, and then 32 changes to the lowest. Some were set aside, as it bonded to a spectator (15 starts); it broke up (1 start); one of the slab's atoms left its site (1 start). Another learned potential relaxed the lowest again. DFT relaxed 5 of the proposed structures.", "reaction": "CH4(g) + H2O(g) → HCO* + 2.5 H2(g)", "in_rev-vdW-DF2": {"bonded": "C to 2 Mo; O to 1 Mo", "bonded_on_the_clean_face": "C to 3 Mo; O to 2 Mo", "bonds_to_the_slab_Å": {"C1–Mo(s)": [2.25, 2.35], "O3–Mo(s)": [2.17]}, "own_bonds_Å": {"C1–H2": 1.11, "C1–O3": 1.24}, "bader_charge_e": -0.32, "bader_charges_e": {"C1": 0.56, "H2": 0.14, "O3": -1.03}, "work_function_eV": {"the_layer_alone": 6.08, "with_it": 5.79}, "wavenumbers_cm-1": "126 142 187 325 427 731 1196 1484 2891", "to_the_nearest_spectators_Å": ["O3–O(l) 2.83", "C1–O(l) 2.91", "C1–O(l) 2.95"], "structure_Å": "C1 0.00 0.00 1.73; H2 0.70 -0.30 2.54; O3 -0.88 0.84 1.98; Mo(s) -1.17 0.46 -0.14; Mo(s) 0.73 -1.33 -0.06; O(l) -2.63 -0.78 0.44; O(l) 1.98 -2.05 1.15; O(l) 0.25 2.06 -0.36"}, "run_times": ["a search for a fragment's layers with the learned potential PET-MAD (92 atoms): 1,956 s on 16 vCPUs (AMD EPYC).", "anneals by molecular dynamics, and relaxations with a learned potential, and not DFT (81 atoms): 141 s on one shared H100.", "relaxations with a learned potential, and not DFT, 2 runs (81 to 84 atoms): 1 to 2 s each on one shared H100.", "rev-vdW-DF2 relaxation of a slab in our DFT code, 10 runs (81 to 84 atoms): 64 to 349 s each on 16 vCPUs (AMD EPYC, Intel Xeon).", "rev-vdW-DF2 single point on a slab in our DFT code, with a search for lower electronic states, 5 runs (81 to 84 atoms): 31 to 942 s each on 16 vCPUs (AMD EPYC, Intel Xeon).", "a search for a fragment's poses with the learned potential PET-MAD (69 atoms): 143 s on 16 vCPUs (Intel Xeon).", "a search for a fragment's poses among spectators with the learned potential PET-MAD (84 atoms): 225 s on 16 vCPUs (Intel Xeon).", "r²SCAN+rVV10 single point on a slab in our DFT code, with a search for lower electronic states, 3 runs (81 to 84 atoms): 176 to 238 s each on 16 vCPUs (AMD EPYC, Intel Xeon).", "optB88-vdW single point on a slab in our DFT code, with a search for lower electronic states, 3 runs (81 to 84 atoms): 47 to 76 s each on 16 vCPUs (AMD EPYC).", "RPBE single point on a slab in our DFT code, with a search for lower electronic states, 3 runs (81 to 84 atoms): 53 to 59 s each on 16 vCPUs (AMD EPYC, Intel Xeon).", "rev-vdW-DF2 force constants of an adsorbate by finite differences in our DFT code (84 atoms): 1,152 s on 16 vCPUs (Intel Xeon)."]}